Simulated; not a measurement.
{"formula": "SrMg2Ga2N4", "space_group": "Cm", "property": "surface energy and band edges", "of": {"face": "(1 0 -1)", "terminations": ["N, with Ga at 0.46 Å beneath it as cut", "N, with Mg at 0.47 Å beneath it as cut"]}, "method": {"name": "r²SCAN on a slab", "program": "dft"}, "notes": ["The cut parts a slightly buckled plane of atoms, and a face that ends in the whole plane can have very different values.", "The slab's two sides differ, so its energy and stress are their means, and any pair of numbers is in the order of the terminations.", "The slab is bare and stoichiometric. A learned potential (PET-OMat) chose its cut.", "The remaining notes are on the crystal's structure and ground state.", "The gap in r²SCAN is typically 20 to 30% too narrow, by our tests."], "caution": "Some of these results are doubtful; see the notes after them.", "structure": {"cell": {"a": 11.745, "b": 3.339, "c": 8.31, "beta": 134.86}, "sites": [["Sr", "2a", 0, 0, 0], ["Mg", "2a", 0.1823, 0, 0.5488], ["Mg", "2a", 0.6424, 0, 0.8178], ["Ga", "2a", 0.3727, 0, 0.1779], ["Ga", "2a", 0.8181, 0, 0.4563], ["N", "2a", 0.2605, 0, 0.8577], ["N", "2a", 0.4048, 0, 0.6373], ["N", "2a", 0.5976, 0, 0.3474], ["N", "2a", 0.785, 0, 0.1925]], "relaxed_in": "r²SCAN", "starting_structure": "a calculated one from the Materials Project", "slab": {"atoms": 45, "thickness_A": 20.8, "surface_cell": {"a": 3.34, "b": 8.32, "gamma": 90.0}}}, "values": {"mean_surface_energy_J_per_m2": null, "ionisation_energy_eV": null, "electron_affinity_eV": null}, "ground_state": {"method": "r²SCAN", "program": "dft", "energy_above_hull_meV_per_atom": 0, "magnetic_order": "none"}, "notes_on_the_results": {"notes": ["As cut, the slab has an electric field inside, from a polar cut or from charge that passes between its sides, and it wasn't relaxed. Another termination of this face needn't have one. Such a field tilts a slab's levels, and makes its energy depend on its thickness. So its figures are unreliable, and none is given as a value.", "The cut breaks 14.4 Sr–N (2.79 to 2.89 Å), 7.2 Ga–N (1.97 to 2.05 Å) and 7.2 Mg–N (2.16 to 2.27 Å) bonds per nm², for the two new faces together."], "on_the_method": {"known_error": "None applies, since it gives no value."}}, "run_times": {"this_property": ["The learned potential PET-OMat, first guess at the structure, which DFT may not use (9 atoms): 11 s on 4 vCPUs (AMD EPYC).", "The learned potential PET-OMat, screening and relaxations of candidate slabs, 5 runs (at most 128 atoms): from 41 s (1 face) to 6.5 min (15 faces) on 16 vCPUs, summing to 10 min.", "r²SCAN single point, 27 runs: from 17 s (18 atoms, 180 k-points) to 5.5 min (90 atoms, 63 k-points, cell with vacuum) on 16 vCPUs, summing to 36 min.", "r²SCAN single point, 7 runs: from 9 s (9 atoms, 108 k-points) to 21 s (18 atoms, 60 k-points) on 4 vCPUs (AMD EPYC), summing to 1.9 min.", "r²SCAN relaxation in a fixed cell, 4 runs (cell with vacuum): from 26 s (54 atoms, 6 k-points, 5 steps) to 83 s (90 atoms, 12 k-points, 6 steps) on 16 vCPUs (AMD EPYC), summing to 3.0 min.", "r²SCAN single point (9 atoms, 135 k-points): 9 s on 4 vCPUs (Intel Xeon).", "r²SCAN single point (18 atoms, 972 k-points): 74 s on 16 vCPUs (AMD EPYC).", "r²SCAN single point with band energies, 2 runs (90 atoms, bands at 20 k-points, cell with vacuum): 2.3 min (9 k-points) and 2.7 min (20 k-points) on 16 vCPUs (AMD EPYC).", "r²SCAN single point with band energies, 2 runs (9 atoms, bands at 1 k-point): 8 s (81 k-points) and 8 s (72 k-points) on 4 vCPUs (AMD EPYC).", "HSE06 single point with band energies (9 atoms, 81 k-points, bands at 1 k-point): 14 s on 16 vCPUs (AMD EPYC).", "HSE06 single point, 2 runs (cell with vacuum): 94 s (63 atoms, 4 k-points) and 2.6 min (54 atoms, 6 k-points) on 16 vCPUs (AMD EPYC).", "Together these used 16 vCPU-hours.", "These runs were for 8 cuts of its faces together."]}}